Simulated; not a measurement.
{"formula": "CsMnSbCl6", "space_group": "P312", "property": "band gap", "method": {"name": "HSE06, without phonons or spin–orbit coupling, but for the values that name the coupling", "program": "dft"}, "notes": ["The least direct gap is taken within one spin.", "HSE06's band edges were sought on its k-mesh, at points where the ground state's bands lie at or near their edges, and where its own levels pointed to a narrower gap. So a place that symmetry doesn't fix is usually taken from those bands, and is only rough.", "Excitations within a partly filled d shell can absorb light far below this gap.", "That is with the moments along c, and is only an estimate, since a magnet's band edges may be other states in the two methods.", "Coordinates of k are in the reciprocal axes of the conventional cell.", "The remaining notes are on the crystal's structure and ground state.", "r²SCAN+U+rVV10 can choose the wrong magnetic order, or give one to a crystal that really has none."], "caution": "The crystal's structure or ground state is in some doubt; see the notes after the results.", "structure": {"cell": {"a": 6.751, "c": 7.649}, "sites": [["Cs", "1a", 0, 0, 0], ["Mn", "1d", "1/3", "2/3", 0.5], ["Sb", "1f", "2/3", "1/3", 0.5], ["Cl", "6l", 0.0131, 0.3785, 0.6952]], "relaxed_in": "r²SCAN+U+rVV10 (U = 1.7 eV on Mn)", "starting_structure": "a calculated one from the Alexandria database"}, "values": {"band_gap_eV": 4.31, "gap_type": "indirect, but nearly direct", "valence_top_at": "near k = (0.25, 0, 0.5)", "conduction_bottom_at": "A", "least_direct_gap_eV": 4.33, "least_direct_gap_at": "A", "band_gap_with_spin_orbit_eV": 4.02, "sizes_of_the_largest_moments_within_atomic_spheres_μB": {"Mn": 4.51}}, "ground_state": {"method": "r²SCAN+U+rVV10", "program": "dft", "energy_above_hull_meV_per_atom": 59, "band_gap_eV": 3.74, "band_gap_with_spin_orbit_eV": 3.45, "magnetic_order": "ferromagnetic", "kind_of_order_is_decided_in_this_method": false}, "notes_on_the_results": {"notes": ["At their nearest, the two edges' k-points lie 0.27 Å⁻¹ apart.", "Both edges belong to the majority spin.", "The gap with spin–orbit coupling is HSE06's, less the 0.29 eV that the coupling takes from the gap in r²SCAN+U+rVV10 on this structure.", "The remaining notes are on the crystal's structure and ground state.", "The magnetic order is undecided, since the lowest states are too close to rank with confidence.", "The gap depends on the order: in r²SCAN+U+rVV10 and on the same k-points, another state, with opposed spins and no net moment, has a gap that is 0.06 eV wider."], "on_the_method": {"known_error": "We have no test on such salts of divalent manganese, and in our tests on ten ionic halides without moments, to which it gave 4 to 6 eV, HSE06 was 1.1 to 2.6 eV narrower than the measured band gap."}}, "run_times": {"this_property": ["HSE06 single point with band energies (9 atoms, 3×3×3 k-mesh, bands at 5 k-points, spin-polarised): 50 s on 16 vCPUs (Intel Xeon)."]}}